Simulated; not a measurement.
{"capacitor": "A film of tetragonal (P4mm) BaTiO₃ (001), 17 cation planes thick, ending in TiO₂, at the polar bulk's lattice, between Al(001) electrodes", "model": "It's a periodic stack at 0 K, which starts as one domain with abrupt, coherent interfaces, though the search may move their outermost anions. One slab of the electrode joins the film's top to the next image's bottom, which shorts the capacitor. The cell's area is 15.7 Å², each plane has 1 of the film's cations, and the electrodes are strained onto it. All but three planes at each face of the film move sideways as one, so in its middle the octahedra can't tilt, nor the film polarise in its plane. Each electrode is centred on the fourfold axis of a simple perovskite's cell, and the stack is held to whatever symmetry it has.", "method": "Plane-wave PAW DFT in VASP 6.6.1 at 520 eV, with 6 irreducible k-points, Gaussian smearing of 0.15 eV and no spin. For each face the learned potential PET-MAD proposed structures, from the registries that keep a simple perovskite's fourfold axis, at one orientation of the electrode. The whole stack's atoms and its third cell vector were then relaxed in r²SCAN+rVV10, with PET-MAD proposing the steps. Every other method is a single point on that structure. A barrier is the distance from the Fermi level to the film's band edge, extrapolated to its outermost cations along the straight line of the electrostatic potential at its middle's atoms, whose slope is the field. In a polar (001) fluorite that line is fitted with a tail from each face, which falls to 31% a plane, so its field is the one that the middle would have without the faces' distortions. r²SCAN+rVV10's edges are those of a crystal that repeats the film's middle, on a Γ-centred mesh and without spin–orbit coupling. Each other method's edges are those, moved by its difference from r²SCAN+rVV10 in the bulk. r²SCAN+rVV10, PBEsol, LDA and RPBE, whose gaps are too small, are each self-consistent in the whole stack, as is TASK, whose gap is wider. The values with HSE06's edges keep r²SCAN+rVV10's potential and Fermi level in the stack. The polarisation is the Berry phase of the crystal that repeats the middle, and the displacement field adds the electrons' response to the film's field, by PBEsol's optical permittivity. A layer's offset is null where it lacks a fifth or more of the bulk's anions. A contact is a pair within 1.2 times the sum of its covalent radii, and isn't a bond where anions lie between two metals.", "known_errors": "These ideal interfaces miss our marks against measured ones, which are rough, oxidised and full of defects. Our 52 barriers with HSE06's edges are a mean of 0.6 eV (28%) off, counting three that we couldn't calculate as wholly wrong, and their changes between electrodes 0.47 eV (94%), with 71% of signs right. In GaN the Fermi level always came out too near the valence band, by up to 1.2 eV. In our own tests, HSE06 in the whole stack differed from its edges alone by a mean of 0.15 eV, and by up to 0.7 (25%). An electrode twice as thick moved two stacks' barriers by up to 0.07 eV (3%), and Quantum ESPRESSO matched VASP's PBEsol barriers to a mean of 0.01 eV (under 1%). The barriers' changes on switching also miss our mark. Eight are a mean of 0.7 eV (130%) from measured ones, which is worse than guessing no change. SrRuO₃'s screening length on BaTiO₃ is 2.1 and 3.4 times two measured ones. An electrode twice as thick moved two stacks' changes by 0.05 eV (14 and 10%). Faces of nearly the same energy can have very different barriers, and the search can miss a lower one. Between HfO₂, Hf₀.₅Zr₀.₅O₂ and ZrO₂ on one electrode, beyond the usual shift between those films, 30% of the barriers differed by over 0.25 eV (14% of their mean), and the worst by 2.5 eV, which can reverse the change on switching. So such a difference may come from the face that was found, and not from the film or electrode.", "numerical_checks": "The relaxation took 34 DFT points, and left a largest force of 0.009 eV/Å. A single point with spin kept some moments, but changed the energy by under 0.005 eV a cell, which is too little to tell whether the stack is magnetic. A finer k-mesh moves PBEsol's barriers by up to 0.061 eV (3.4% of its gap), and the voltage across the film from 0.054 to 0.015 V (by 72%).", "doubts": ["Some of these results are doubtful; see the notes after them."], "the_film's_bulk": {"lattice": "stress-free", "atoms_in_its_cell": 5, "that_cell's_r²SCAN+rVV10_edges_A": [3.965, 3.965, 4.061], "angles_deg": [90.0, 90.0, 90.0], "gaps_eV": {"r²SCAN+rVV10": 2.23, "PBEsol": 1.83, "LDA": 1.78, "RPBE": 1.91, "TASK": 2.62, "HSE06": 3.33}, "the_polar_phase's_r²SCAN+rVV10_polarisation_across_the_film_uC_per_cm2": 34.4, "its_PBEsol_optical_permittivity": 5.65}, "the_electrodes": {"crystal": "fcc Al", "face": "Al(001)", "r²SCAN+rVV10_bulk_a_b_c_A": [3.984, 3.984, 3.984], "principal_strains_to_fit_the_film_percent": [-0.5, -0.5], "atomic_planes": 5, "atoms_in_its_first_plane": {"Al": 2}}, "on_switching": {"about": "The downward state is the upward one inverted. Each electrode keeps one registry in both polarities, but its bonding can change. The effective screening length is ε₀ times the barrier's change over the displacement field's, and is negative where that bonding outweighs the imperfect screening.", "either_electrode": {"electron_barrier_with_the_polarisation_pointing_away_less_towards_it_eV": {"the_methods_agree_in_sign": "too close to tell", "PBEsol_on_a_finer_k-mesh": -0.02}}}, "polarised_upwards": {"outcome": "It stays polar, with 81% of the bulk's polarisation across its middle.", "between_the_outermost_cation_planes_A": 32.16, "r²SCAN+rVV10_in_the_middle": {"upward_polarisation_of_its_structure_at_no_field_uC_per_cm2": 28.0, "upward_displacement_field_uC_per_cm2": 28.1, "strain_across_the_film_percent": -0.4}, "r²SCAN+rVV10_cation_planes_from_the_bottom": {"height_A": [0.0, 2.0, 4.08, 6.05, 8.14, 10.1, 12.19, 14.15, 16.23, 18.19, 20.26, 22.21, 24.25, 26.2, 28.2, 30.18, 32.16], "cations'_offset_above_their_layer's_anions_A": [0.24, 0.16, 0.17, 0.14, 0.15, 0.13, 0.14, 0.11, 0.12, 0.09, 0.1, 0.06, 0.06, 0.02, -0.01, -0.04, -0.13], "that_offset_in_the_bulk_A": [0.14, 0.13, 0.14, 0.13, 0.14, 0.13, 0.14, 0.13, 0.14, 0.13, 0.14, 0.13, 0.14, 0.13, 0.14, 0.13, 0.14], "states_at_the_Fermi_level_per_eV_and_cation": [1.1, 0.014, 0.45, 0.0046, 0.26, 0.0032, 0.24, 0.0035, 0.31, 0.005, 0.47, 0.0071, 0.61, 0.0087, 0.62, 0.016, 0.98], "cations'_mean_Bader_charge_e": [2.02, 1.56, 2.26, 1.56, 2.28, 1.56, 2.28, 1.56, 2.28, 1.56, 2.28, 1.56, 2.27, 1.56, 2.25, 1.56, 1.94]}, "r²SCAN+rVV10_interfaces": {"bottom": {"outermost_cations_to_the_electrode's_first_plane_A": 2.11, "that_plane's_buckling_A": 0.0, "outermost_non-metals'_heights_beyond_those_cations_A": {"O": [0.24, 0.24]}, "contacts_from_the_film_to_the_electrode": [{"pair": "O–Al", "per_nm2": 12.7, "shortest_and_mean_A": [1.87, 1.87]}, {"pair": "Ti–Al", "per_nm2": 25.4, "shortest_and_mean_A": [2.9, 2.9]}], "Bader_charge_of_the_electrode's_nearer_half_e_per_nm2": 6.37, "outermost_non-metals'_mean_Bader_charges_e": {"O": -1.47}, "search": "Of 4 structures relaxed on PET-MAD, no other was distinct and low enough to try in DFT."}, "top": {"outermost_cations_to_the_electrode's_first_plane_A": 2.01, "that_plane's_buckling_A": 0.0, "outermost_non-metals'_heights_beyond_those_cations_A": {"O": [0.13, 0.13]}, "contacts_from_the_film_to_the_electrode": [{"pair": "O–Al", "per_nm2": 12.7, "shortest_and_mean_A": [1.88, 1.88]}, {"pair": "Ti–Al", "per_nm2": 25.4, "shortest_and_mean_A": [2.82, 2.82]}], "Bader_charge_of_the_electrode's_nearer_half_e_per_nm2": 6.13, "outermost_non-metals'_mean_Bader_charges_e": {"O": -1.48}, "search": "Of 4 structures relaxed on PET-MAD, no other was distinct and low enough to try in DFT."}}, "r²SCAN+rVV10_structure": {"formula": "Ti9O26Ba8Al10", "cell_A": [[3.965, 0.0, 0.0], [0.0, 3.965, 0.0], [0.0, 0.0, 44.051]]}}, "notes_on_the_results": {"doubts": ["In this stack, in r²SCAN+rVV10 a band edge at a face is past the Fermi level, so carriers have spilled into the film and fill its middle. "]}, "run_times": ["r²SCAN+rVV10 relaxation of the film's bulk crystal in VASP (5 atoms): 494 s on 32 vCPUs (AMD EPYC).", "r²SCAN+rVV10, PBEsol, LDA, RPBE, TASK band edges of the film's bulk crystal in VASP (5 atoms): 51 s on 32 vCPUs (AMD EPYC).", "HSE06 band edges of the film's bulk crystal in VASP (5 atoms): 881 s on 32 vCPUs (AMD EPYC).", "r²SCAN+rVV10 Berry phases and PBEsol optical permittivity of the film's bulk crystal in VASP (5 atoms): 1,003 s on 32 vCPUs (AMD EPYC).", "r²SCAN+rVV10 relaxation of an electrode's bulk crystal in VASP (4 atoms): 194 s on 16 vCPUs (AMD EPYC).", "search for an interface's structure with the learned potential PET-MAD, 2 runs (28 atoms): 27 s each on 8 vCPUs (AMD EPYC).", "first relaxation of a capacitor with the learned potential PET-MAD (53 atoms): 11 s on 8 vCPUs (Intel Xeon).", "r²SCAN+rVV10 relaxation of a capacitor in VASP, with steps from PET-MAD, 3 runs (53 atoms): 1,203 to 1,603 s each on 32 vCPUs (AMD EPYC, Intel Xeon).", "r²SCAN+rVV10 single point of a capacitor in VASP, with Bader charges by critic2, 3 runs (53 atoms): 287 to 410 s each on 32 vCPUs (AMD EPYC, Intel Xeon).", "PBEsol, LDA, RPBE single points of a capacitor in VASP (53 atoms): 314 s on 32 vCPUs (Intel Xeon).", "PBEsol single point of a capacitor in VASP (53 atoms): 262 s on 32 vCPUs (Intel Xeon).", "r²SCAN+rVV10 single point of a capacitor with spin in VASP (53 atoms): 1,013 s on 32 vCPUs (AMD EPYC).", "TASK single point of a capacitor in VASP (53 atoms): 274 s on 32 vCPUs (AMD EPYC).", "r²SCAN+rVV10 band edges and Berry phase of a crystal that repeats the film's middle in VASP (5 atoms): 119 s on 32 vCPUs (AMD EPYC)."]}